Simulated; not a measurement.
{"formula": "Nb2GeSiSb2", "space_group": "P-4m2", "property": "electric field gradients and quadrupole couplings", "method": {"name": "r²SCAN", "program": "dft", "known_error": "In our tests on 74 crystals, 83 quadrupole couplings of various elements lay typically 10% from the measured ones, and within 25% four times in five, though small ones can be far off."}, "notes": ["The gradients are for atoms at rest. Vzz is the tensor's principal value of largest size. A coupling is the size of eQVzz/h, for the isotope's tabulated quadrupole moment Q (Stone, IAEA, INDC(NDS)-0833, 2021).", "Spin–orbit coupling is left out, which can move the gradients at and beside Sb. In our tests it moved some heavy elements' by next to nothing, and Bi's in Bi₂Se₃ by over half."], "caution": "Some of these results are doubtful; see the notes after them.", "values": {"sites": {"Nb": {"Vzz_1e21_V_per_m2": -6.38, "asymmetry": 0.15, "isotope": "93Nb", "quadrupole_coupling_size_MHz": 49.3, "highest_NQR_line_MHz": 8.21}, "Ge": {"Vzz_1e21_V_per_m2": -12.7, "asymmetry": 0.0, "isotope": "73Ge", "quadrupole_coupling_size_MHz": 60.4, "highest_NQR_line_MHz": 10.1}, "Si": {"Vzz_1e21_V_per_m2": -5.34, "asymmetry": 0.0}, "Sb": {"Vzz_1e21_V_per_m2": 6.6, "asymmetry": 0.05, "Vzz_axis": "along c (towards a neighbouring Nb)", "isotope": "121Sb", "quadrupole_coupling_size_MHz": 86.6, "highest_NQR_line_MHz": 26.0}}}, "structure": {"cell": {"a": 3.692, "c": 8.228}, "sites": [["Nb", "2g", 0, 0.5, 0.2422], ["Ge", "1a", 0, 0, 0], ["Si", "1b", 0.5, 0.5, 0], ["Sb", "2g", 0, 0.5, 0.6149]], "relaxed_in": "r²SCAN", "starting_structure": "a calculated one from the Open Quantum Materials Database"}, "ground_state": {"method": "r²SCAN", "program": "dft", "energy_above_hull_meV_per_atom": 6, "magnetic_order": "none"}, "notes_on_the_results": {"notes": ["By Löwdin's projections, Sb's p orbital along the axis of Vzz holds 1.09 electrons, and the two across it 1.12 each on average. These counts move charge from anions to cations, so they compare only between sites with like neighbours, and to about 0.03 electron. In our tests an imbalance of under 0.2 electron followed the gradient poorly.", "At Nb, Ge and Si, a coarser mesh of k-points may change the gradient by up to a quarter, or by 0.04 × 10²¹ V/m² where it is small."]}, "run_times": {"this_property": ["r²SCAN single point with electric field gradients (6 atoms, 3,388 k-points): 14 s on 16 vCPUs (AMD EPYC).", "r²SCAN single point with electric field gradients (6 atoms, 1,620 k-points): 25 s on 4 vCPUs (AMD EPYC).", "r²SCAN single point (6 atoms, 768 k-points): 17 s on 4 vCPUs (AMD EPYC).", "Together these used 6.5 vCPU-minutes."]}}